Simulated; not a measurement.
{"property": "core-level binding energies and their shifts (XPS)", "surface": "bare Mo(110)", "species": "CH3F (fluoromethane), adsorbed whole. Its F is bonded to 1 Mo of the surface.", "structure_from": "r²SCAN+rVV10 in our DFT code relaxed it, after a search with a learned potential. It's the lowest structure found in which the adsorbate stays whole, and its reactions, which may lead lower, weren't searched for. In that functional it lies at -0.46 eV from the clean slab and the free adsorbate.", "series": ["Core levels after adsorption of the fluoromethanes on bare Mo(110), changing the number of F", "Core levels after adsorption of compounds of C on bare Mo(110), changing the ligands", "Core levels after adsorption of CH3F on the close-packed faces of bare metals, changing the metal", "Core levels after adsorption of CH3F on the metals, nitrides and oxides that meet in selective deposition, changing the surface"], "slab": "The slab was cut from the bulk crystal, with 4 atomic layers. The lowest 2 are held at the bulk's places. Here its cell has 64 Mo, C, 3 H and F in all, on 1.12 nm², which makes 0.89 of the added species per nm².", "definition": "A binding energy is the energy that takes one electron out of that atom's core shell, with the other electrons relaxed and the nuclei held, as in the main line of an X-ray photoelectron spectrum (XPS). It counts from the Fermi level. For a shift from a gas, the clean face's work function is added. A shift is this line less the other, so that a positive one is a higher binding energy. Its initial-state part is the change in the depth of the shell's Kohn–Sham level without a hole, and its final-state part is the rest, which is negative where the hole is better screened. Satellites, multiplets and vibrations are left out.", "method": "Plane-wave PAW DFT in VASP 6.6.1, in r²SCAN, RPBE and PBEsol, all on that one structure, with a cutoff of 450 eV, real-space projectors, Gaussian smearing of 0.15 eV, a Γ-centred 3×3 mesh, and the Coulomb kernel cut off across the vacuum. The PAW files are Mo_sv, C, H and F. Each energy is the difference of two self-consistent total energies, with and without the hole (ΔSCF). The hole is spherical and has no spin, and the rest of the core is frozen. The runs have no spin. The electron goes to the Fermi level. Our own classical correction, for a charge and its mirror image with the calculated dipole, takes out the repulsion of the hole's periodic images. Charges are Bader's, from critic2, and count the hole's own. They're only a rough guide to a shift, since a hole makes its atom's basin swell, and the border between two atoms of one element moves easily. So a species' gain of Bader electrons overstates what the hole draws from the slab, most of all where its atom is bonded to the surface. A bond here is a distance within about 0.4 Å of the sum of two covalent radii.", "scale": "The calculation gives only differences, so each functional is made to match one measured line of each element, which no shift depends on: F 1s at 694.31 eV in HF gas (as given by Beach, 1985); C 1s at 290.84 eV in CH4 gas (as given by Wang and Chong, 2025); Mo 3d5/2 at 227.9 eV from the Fermi level in molybdenum (as given by the X-Ray Data Booklet).", "known_errors": "Our lab check was on faces of metals, clean and with atoms or small molecules. r²SCAN missed 19 measured shifts of the substrate's own top atoms by 0.07 eV on average, or 20% of their mean size (RPBE by 0.06 eV and PBEsol by 0.06 eV), and by 0.1 at most, and had the right sign in 15 of the 15 of 0.2 eV or more. It missed 34 binding energies by 0.20 eV on average, or 0.05% (RPBE by 0.26 eV and PBEsol by 0.27 eV), and by 0.7 at most. In a change of those from one species or surface to another it missed by 0.29 eV, or 23% of the changes' mean size. That met our own marks. It had no case like this one, with such a species on this sort of substrate, so these values' errors may be larger. On the molecules by which we chose the PAW files, r²SCAN's shifts differed on average from those of all-electron PySCF, whose whole core relaxes, by 0.03 eV for F (3%; 8 molecules; 0.01 eV in the final-state part alone), 0.05 eV for C (1%; 10 molecules; 0.03 eV in the final-state part alone) and 0.17 eV for Mo (3%; 4 molecules; 0.04 eV in the final-state part alone). In tests on Al, Cu or Ru, a line moved by 0.02 eV on average and 0.07 at most with the holes twice as far apart, at the same coverage (6 holes, in PBEsol); by 0.01 eV on average and 0.02 at most with a finer k-mesh (6 holes, in PBEsol); by 0.04 eV on average and 0.14 at most with a cutoff of 600 eV and exact projectors (6 holes, in r²SCAN). At the top of a tall species the holes' distance moved one by 0.11 eV. No thicker slab of a metal was tested. No shift of a surface species from a free molecule was checked against measurements, and such a one also has the error of the face's vacuum level. The lines are for this coverage, and include the field of the species in the other cells. In three PBEsol tests outside metals, a quarter of the coverage moved a line by 0.14 to 0.37 eV, or 14 to 27% of the species' change to the vacuum level. A line also depends on its structure: bonds 0.02 Å shorter moved one molecule's Hf 4f by 0.22 eV.", "substrate": {"about": "Its own lines are of a hole in a supercell of 64 atoms of the bulk crystal, at the slab's calculated lattice. The scales' crystals have lattices of their own, so even a pure metal's line can differ a little from the one that sets its scale.", "binding_energy_eV": {"Mo 3d5/2": {"r²SCAN": 227.9, "RPBE": 227.9, "PBEsol": 227.9}}, "clean_face's_work_function_eV": {"r²SCAN": 4.63, "RPBE": 4.45, "PBEsol": 4.74}, "work_function_with_the_species_in_r²SCAN_eV": 3.97}, "lines": [{"line": "F 1s", "atom": "F1", "which_is": "F in CH3F, bonded to C, and to Mo of the surface", "atoms_like_it_with_itself": 1, "bond_lengths_ang": {"C": [1.42], "surface Mo": [2.37]}, "height_over_the_clean_face's_outermost_heavy_atom_ang": 2.4, "binding_energy_eV": {"r²SCAN": 686.9, "RPBE": 686.77, "PBEsol": 686.79}, "shifts": [{"from": "free CH3F's F bonded to C", "eV": {"r²SCAN": -1.32, "RPBE": -1.62, "PBEsol": -1.43}, "initial-state_part_in_r²SCAN_eV": 2.04, "final-state_part_in_r²SCAN_eV": -3.36}], "in_r²SCAN": {"bader_charge_without_and_with_the_hole_e": [-0.7, -0.05], "species'_gain_of_bader_electrons_with_the_hole": 0.4, "correction_for_the_hole's_images_already_included_eV": -0.02}}, {"line": "C 1s", "atom": "C2", "which_is": "C in CH3F, bonded to 3 H and F", "atoms_like_it_with_itself": 1, "bond_lengths_ang": {"H": [1.09, 1.09, 1.09], "F": [1.42]}, "height_over_the_clean_face's_outermost_heavy_atom_ang": 3.4, "binding_energy_eV": {"r²SCAN": 287.09, "RPBE": 286.91, "PBEsol": 286.81}, "shifts": [{"from": "free CH3F's C bonded to 3 H and F", "eV": {"r²SCAN": -1.87, "RPBE": -2.14, "PBEsol": -1.99}, "initial-state_part_in_r²SCAN_eV": 1.18, "final-state_part_in_r²SCAN_eV": -3.05}], "in_r²SCAN": {"bader_charge_without_and_with_the_hole_e": [0.45, -0.63], "species'_gain_of_bader_electrons_with_the_hole": 0.57, "correction_for_the_hole's_images_already_included_eV": -0.04}}, {"line": "Mo 3d5/2", "atom": "Mo3", "which_is": "surface Mo bonded to 10 Mo, and to F of the species", "atoms_like_it_with_itself": 1, "bond_lengths_ang": {"Mo": "2.70 to 3.16", "species F": [2.37]}, "height_over_the_clean_face's_outermost_heavy_atom_ang": 0.1, "binding_energy_eV": {"r²SCAN": 227.83, "RPBE": 227.8, "PBEsol": 227.82}, "shifts": [{"from": "the substrate's own line", "eV": {"r²SCAN": -0.06, "RPBE": -0.1, "PBEsol": -0.08}, "initial-state_part_in_r²SCAN_eV": 0.09, "final-state_part_in_r²SCAN_eV": -0.15}], "in_r²SCAN": {"bader_charge_without_and_with_the_hole_e": [0.12, -0.29], "correction_for_the_hole's_images_already_included_eV": 0.0}}], "agreement_of_the_functionals": {"shifts_whose_sign_they_agree_on": 2, "shifts_whose_sign_they_disagree_on": 0, "other_shifts_within_0.1_eV_of_zero_in_one_or_more": 1, "their_mean_span": "0.20 eV, or 18% of the shifts' mean size"}, "clean_face's_top_atoms'_binding_energies_in_r²SCAN_eV": ["Mo bonded to 10 Mo, 0.0 Å deep: 227.71", "Mo bonded to 14 Mo, 2.1 Å deep: 228.03"], "structure": {"about": "In Å, with z along the outward normal. The atoms with lines are numbered, and the rest of the species and the slab's nearest atoms follow.", "cell_ang": [[10.891, 0.0, 0.0], [-3.63, 10.268, 0.0], [0.0, 0.0, 21.0]], "atoms": ["F1 0.00 0.00 0.00", "C2 -0.30 -1.05 0.91", "Mo3 -0.06 -0.09 -2.37", "H -1.33 -1.35 0.73", "H -0.16 -0.64 1.91", "H 0.39 -1.87 0.70", "Mo -0.97 -1.36 -4.57", "Mo 0.84 1.20 -4.57", "Mo -2.80 -0.09 -2.46", "Mo -0.97 2.50 -2.46", "Mo 0.84 -2.66 -2.46", "Mo 2.67 -0.08 -2.46", "Mo -1.87 1.19 -4.57", "Mo 1.74 -1.36 -4.57", "Mo -1.89 -2.66 -2.45", "Mo 1.76 2.50 -2.45"]}, "run_times": ["the ground state of a slab in VASP, in PBEsol and then RPBE and then r²SCAN (69 atoms): 2,614 s on 16 vCPUs (AMD EPYC).", "a core hole of a slab in VASP, in PBEsol and then RPBE and then r²SCAN, 3 runs (69 atoms): 2,590 to 3,778 s each on 16 vCPUs (AMD EPYC, Intel Xeon)."]}